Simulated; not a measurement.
{"formula": "Cu2SnTe3", "space_group": "Imm2", "property": "core-level shift in X-ray photoemission", "of": {"line": "Sn 3d", "reference": "white tin, in space group 141"}, "method": {"name": "r²SCAN without spin–orbit coupling, with a core electron lifted to the Fermi level on one atom in a supercell of 48 atoms, and the valence electrons relaxed (ΔSCF). Our own script subtracts the reference crystal's result", "program": "VASP 6.6.1", "known_error": "In our tests on 43 lines of metals it missed the measured shifts by 0.3 eV on average, and Pd's and Pt's in intermetallics were about 0.6 too high."}, "notes": ["A positive shift is a higher binding energy than the reference's. The initial-state part is from the level's depth in the ground state, and the screening part is positive where the hole is screened less well than in the reference. Satellites, vibrations and surfaces are left out.", "The level's depth is from the crystal's own cell, and the screening part from two runs of the supercell with the same settings, with the hole and without. There the hole's atom is a species of its own, and the others may have softer PAW files.", "The reference was calculated at its measured structure.", "The remaining notes are on the crystal's structure and ground state.", "r²SCAN+rVV10 puts Cu's and Ag's filled d levels too high, so such a compound's gap is typically 0.6 to 1.1 eV too narrow, and can close."], "values": {"binding_energy_from_the_fermi_level_eV": 486.06, "binding_energy_shift_eV": 1.16, "initial_state_part_eV": 0.99, "screening_part_eV": 0.17, "counted_from": "the Fermi level", "reference_counted_from": "the Fermi level"}, "structure": {"cell": {"a": 4.337, "b": 12.916, "c": 6.045}, "sites": [["Cu", "4d", 0, 0.3297, 0], ["Sn", "2a", 0, 0, 0.0269], ["Te", "2b", 0, 0.5, 0.2202], ["Te", "4d", 0, 0.1801, 0.2776]], "relaxed_in": "r²SCAN+rVV10", "starting_structure": "a calculated one from the Materials Project"}, "ground_state": {"method": "r²SCAN+rVV10", "program": "our DFT code", "energy_above_hull_meV_per_atom": 18, "magnetic_order": "none"}, "run_times": {"this_property": ["VASP, r²SCAN ground state with its core levels, 2 runs: 51 s (2 atoms, 4,320 k-points) and 63 s (6 atoms, 540 k-points) on 16 vCPUs (AMD EPYC).", "VASP, r²SCAN ΔSCF core-level binding energy from a ground state and a core-hole run, 2 runs (3×3×3 k-mesh): 2.8 min (32 atoms) and 15 min (48 atoms) on 16 vCPUs (AMD EPYC).", "Together these used 5.3 vCPU-hours.", "Its runs, timed or not, include those on its reference."]}}